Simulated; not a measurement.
{"formula": "SrCaNF", "space_group": "R3m", "property": "band gap under pressure", "method": {"name": "r²SCAN, from cells of slightly less and more volume with the shape and atoms relaxed, at 0 K", "program": "dft", "known_error": "In our tests of r²SCAN on nine mostly stiff crystals without moments, the gap's dE/d ln V was on average 1.0 eV from the measured one and its dE/dP 7 meV per GPa, though a soft crystal's error per GPa can be many times that."}, "notes": ["The remaining notes are on the crystal's structure and ground state.", "The gap in r²SCAN is typically 20 to 30% too narrow, by our tests."], "structure": {"cell": {"a": 3.575, "c": 18.539}, "sites": [["Sr", "3a", 0, 0, 0], ["Ca", "3a", 0, 0, 0.1896], ["N", "3a", 0, 0, 0.5899], ["F", "3a", 0, 0, 0.7687]], "relaxed_in": "r²SCAN", "starting_structure": "a calculated one from the Alexandria database"}, "values": {"gap_slope_with_pressure_meV_per_GPa": 54.9, "gap_slope_with_log_volume_eV": -3.44, "least_direct_gap_slope_with_log_volume_eV": -3.61, "hydrostatic_bulk_modulus_GPa": 62.7}, "ground_state": {"method": "r²SCAN", "program": "dft", "energy_above_hull_meV_per_atom": 72, "band_gap_eV": 2.1, "magnetic_order": "none"}, "notes_on_the_results": {"notes": ["With 2% less and more volume (steps of 0.02 in ln V), and the shape and atoms relaxed, the pressure changes by +1.31 and −1.20 GPa, which is a bulk modulus of 62.7 GPa. Each 1% of volume changes a by 0.31% and c by 0.38%.", "The r²SCAN gap changes by +71 meV when squeezed and by −66 meV when stretched, so dE/d ln V is −3.44 eV and dE/dP is 54.9 meV per GPa.", "The least direct gap changes by +75 meV when squeezed and by −70 meV when stretched, so its dE/d ln V is −3.61 eV and its dE/dP is 57.5 meV per GPa."]}, "run_times": {"this_property": ["r²SCAN relaxation in a fixed cell, 5 runs (4 atoms, 578 k-points): from 10 s (1 step) to 14 s (4 steps) on 4 vCPUs (AMD EPYC), summing to 58 s.", "r²SCAN single point with band energies, 3 runs (4 atoms, 196 k-points, bands at 37 k-points): 6 s each on 4 vCPUs (AMD EPYC), summing to 18 s.", "Together these used 5.1 vCPU-minutes."]}}